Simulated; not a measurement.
{"step": "SiI* → I* + Si*", "face": "NbSi₂(10-12)", "about": "Part of a network of reactions for the thermal atomic layer deposition of NbSi2 on itself. The slab was cut from the crystal at rev-vdW-DF2's lattice (a = 4.810, c = 6.607 Å), and is 7.6 Å thick, with its lowest 52% of atoms held and Si outermost. In rev-vdW-DF2 it had the lowest surface energy, by only 1 to 3%, of 24 endings of 6 low-index faces that aren't polar, each in its smallest cell, at chemical potentials midway between those of the film's equilibria with its two neighbouring solids. In rev-vdW-DF2's tests of this slab with Cl, CO and an adatom, a finer k-mesh than the energies' moved an energy of adsorption by up to 0.006 eV (0.5%), a wider cell (where the site was the same) by 0.01 eV (1.0%), and more held layers by 0.03 eV (2.5%), where the percentages are of those energies' mean size.", "method": "Plane-wave PAW DFT in our DFT code. rev-vdW-DF2 made the structures and vibrations, from starts that learned potentials proposed, and r²SCAN+rVV10, optB88-vdW and RPBE are single points on those structures. optB88-vdW is close kin to rev-vdW-DF2, so their agreement shows little, and RPBE has no dispersion, so it binds large fragments too weakly. A star marks what is adsorbed. Each fragment is alone in its cell on a clean face, where a film that grows is crowded and rough. Energies are electronic, with no zero-point energy unless they say so. The slab is Nb27Si60, with its lowest 45 atoms held, in a cell of 1.53 nm² by 25 Å, with a dipole correction. Its k-mesh is 2×2 shifted for structures and 3×3 shifted for energies, which are extrapolated from a Gaussian smearing of 0.2 eV. Each energy had a search for lower electronic states. rev-vdW-DF2's also tested for a magnet, and the other methods have spin only where it found one. Wavenumbers are with the slab held still, so by the reduced mass the stretch of a bond to one of its atoms is too low, by up to about half where that atom is much the lighter. Reactants and products are each at their lowest found, and apart, from runs that aren't among those timed here. Atoms count as bonded within 1.22 times the sum of their covalent radii plus 0.1 Å, and hollows of different stacking aren't told apart.", "search": "The learned potential PET-MAD began 18 scans and 40 guesses with the bonds half made, and refined the lowest, which it also tried at 24 other places. Another learned potential climbed from 32 copies of the lowest tops. DFT tried 4 of the lowest paths, and a lower one may exist. Moves between sites and conformers are taken to be faster than the step. One calculator jumped between all these structures, which is the likely cause of any warning on its trajectory's energy.", "known_errors": ["Against 15 barriers of small molecules on Ru, Rh, Ir and NiAl, derived from measurements (three are those of functionals that match molecular beams, one of them RPBE), the mean absolute error was 0.41 eV (46% of the mean size) in rev-vdW-DF2, 0.50 (55%) in r²SCAN+rVV10, 0.35 (39%) in optB88-vdW and 0.16 (18%) in RPBE. On average rev-vdW-DF2 put the 7 from the gas 0.56 eV (77%) too low, the 5 splittings on the surface 0.29 eV (31%) too low and the 3 recombinations 0.28 eV (22%) too high. In rev-vdW-DF2, 29 differences between them of over 0.2 eV (0.87 on average) were 58% off, and 86% had the right sign. So rev-vdW-DF2 missed our pass mark (0.2 eV and 25%, with differences under 50% off and 85% right in sign). RPBE met it. Trends between faces are barely tested. No measured case had a halogen, a precursor or a large ligand, or was on Mo or a silicide.", "A random 162 steps were searched again on PET-MAD alone, about three times as hard and from another seed. In rev-vdW-DF2 its top was over 0.1 eV lower (about 14% of a typical barrier) in 24, and that much higher in 11. Only 10 of the lower ones were converged saddles that lead to the products, and those were at most 0.5 eV lower.", "As a test of the program alone, VASP made r²SCAN+rVV10 single points on the same structures for 1099 steps of smaller fragments without spin. Its barriers differed from our DFT code's by a mean 0.004 eV (0.6% of their mean size), and by at most 0.03."], "outcome": "The top is a saddle that was converged on DFT's forces, with a negative curvature along its mode. DFT relaxations from its two sides gave the structures before and after it. Those could stop at 0.05 eV/Å, so either may be a shelf and no true minimum. The saddle's mode hardly changes the reacting Si–I distance, so it's mainly another motion, such as a turn, a slide or an approach to the slab.", "top_above_the_reactants_eV": {"rev-vdW-DF2": 0.42, "r²SCAN+rVV10": 0.51, "optB88-vdW": 0.44, "RPBE": 0.56, "range": "0.14 eV, 29% of their mean size (0.09 eV without RPBE)"}, "reaction_energy_eV": {"rev-vdW-DF2": -0.25, "r²SCAN+rVV10": -0.26, "optB88-vdW": -0.29, "RPBE": -0.15, "range": "0.14 eV, 59% of their mean size (0.04 eV without RPBE)", "signs": "agree"}, "rates": {"about": "By transition-state theory, at kT/h over the highest in free energy of the top and the two sides, with no tunnelling, diffusion or count of equivalent paths. Where two fragments meet, a constant is per site, and is to be multiplied by both coverages. The adsorbate's atoms vibrate harmonically on a rigid slab, with imaginary modes and those under 50 cm⁻¹ raised to that, which understates the entropy of what is loosely bound.", "°C": [200, 300, 400], "forward": {"rev-vdW-DF2_zero_point_change_to_the_top_eV": -0.01, "rev-vdW-DF2_prefactor_over_the_top_at_300_°C_per_s": "1.8e+12", "log10_rate_constant_per_s": {"rev-vdW-DF2": [7.9, 8.6, 9.2], "r²SCAN+rVV10": [6.9, 7.9, 8.5], "optB88-vdW": [7.6, 8.5, 9.0], "RPBE": [6.4, 7.4, 8.1], "range": [1.5, 1.2, 1.1], "range_without_RPBE": [1.0, 0.7, 0.7]}}, "backward": {"rev-vdW-DF2_zero_point_change_to_the_top_eV": 0.0, "rev-vdW-DF2_prefactor_over_the_top_at_300_°C_per_s": "2.5e+12", "log10_rate_constant_per_s": {"rev-vdW-DF2": [5.3, 6.6, 7.4], "r²SCAN+rVV10": [4.2, 5.6, 6.7], "optB88-vdW": [4.6, 6.0, 6.9], "RPBE": [4.9, 6.2, 7.1], "range": [1.1, 1.0, 0.7], "range_without_RPBE": [1.1, 1.0, 0.7]}}}, "in_rev-vdW-DF2": {"apart": {"SiI*": "Si to 2 Nb and 2 Si", "I*": "I to 1 Nb and 1 Si", "Si*": "Si to 1 Nb and 3 Si"}, "along_the_path": {"before": {"eV_against_the_top_on_the_structures_mesh": -0.41, "parting_Si1–I2_Å": 2.48, "bonded": "Si to 2 Nb and 2 Si"}, "top": {"eV_against_the_top_on_the_structures_mesh": 0.0, "parting_Si1–I2_Å": 2.62, "bonded": "Si to 2 Nb and 3 Si; I to 1 Nb"}, "after": {"eV_against_the_top_on_the_structures_mesh": -0.3, "parting_Si1–I2_Å": 3.54, "bonded": "Si to 2 Nb and 2 Si; I to 2 Nb and 1 Si"}}, "at_the_top": {"bonds_to_the_slab_Å": {"Si1–Si(s)": [2.35, 2.47, 2.9], "Si1–Nb(s)": [2.63, 2.77], "I2–Nb(s)": [3.37]}, "own_bonds_Å": {"Si1–I2": 2.62}, "bader_charge_e": -0.39, "bader_charges_e": {"Si1": -0.03, "I2": -0.36}, "work_function_eV": {"clean": 4.98, "with_it": 4.9}, "d_band_centre_of_the_bonded_atoms_when_clean_eV": 0.6, "largest_move_of_a_slab_atom_Å": 0.19, "wavenumbers_cm-1": "27i 37 83 199 283 292", "structure_Å": "Si1 0.00 0.00 0.41; I2 0.32 -1.95 2.13; Si(s) 0.58 0.44 -2.40; Nb(s) -1.87 -0.63 -1.54; Nb(s) 1.11 -1.81 -1.15; Si(s) -1.13 1.95 -0.59; Si(s) 2.09 0.72 -0.36"}}, "doubts": ["Some of these results are doubtful; see the notes after them."], "notes_on_the_results": {"doubts": ["SiI* has a pose 0.26 eV lower in rev-vdW-DF2 that counts as broken, though its Si–I distance is only 3.29 Å, so its energy depends on where a bond is taken to end."]}, "run_times": ["a search for a fragment's poses with the learned potential PET-MAD (89 atoms): 172 s on 16 vCPUs (Intel Xeon).", "a search for a step's saddles with the learned potential PET-MAD (89 atoms): 1,042 s on 16 vCPUs (Intel Xeon).", "rev-vdW-DF2 search for a saddle and its ends in our DFT code, with the learned potential PET-MAD choosing the steps, 2 runs (89 atoms): 323 to 817 s each on 16 vCPUs (AMD EPYC).", "rev-vdW-DF2 relaxation of a slab in our DFT code (87 atoms): 33 s on 16 vCPUs (AMD EPYC).", "rev-vdW-DF2 single point on a slab in our DFT code, with a search for lower electronic states, 3 runs (87 to 89 atoms): 16 to 175 s each on 16 vCPUs (AMD EPYC).", "r²SCAN+rVV10 single point on a slab in our DFT code, with a search for lower electronic states, 2 runs (87 to 89 atoms): 89 to 119 s each on 16 vCPUs (AMD EPYC).", "optB88-vdW single point on a slab in our DFT code, with a search for lower electronic states, 2 runs (87 to 89 atoms): 37 to 48 s each on 16 vCPUs (AMD EPYC).", "RPBE single point on a slab in our DFT code, with a search for lower electronic states, 2 runs (87 to 89 atoms): 24 to 36 s each on 16 vCPUs (AMD EPYC).", "searches for saddles and their ends with a learned potential, and not DFT (89 atoms): 20 s on one shared H100.", "rev-vdW-DF2 force constants of an adsorbate by finite differences in our DFT code (89 atoms): 132 s on 16 vCPUs (AMD EPYC)."]}